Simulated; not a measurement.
{"formula": "Rb2KGeBr5", "space_group": "Cmc2_1", "property": "relaxed structure and formation energy", "method": {"name": "r²SCAN+rVV10", "program": "dft"}, "notes": ["The hull is built from a list of measured and predicted phases of these elements, in the same method. Most of those were relaxed by a learned potential and then loosely by DFT, which in a few left the potential's cell as it was.", "A label such as Rb1 counts that element's sites, in the structure's order.", "The formation energy is relative to bcc Rb, bcc K, diamond Ge and solid Br₂.", "Our list of phases has no other structure of this formula, so none was compared.", "The gap of a halide in r²SCAN+rVV10 is typically 25 to 35% too narrow, by our tests."], "caution": "Some of these results are doubtful; see the notes after them.", "values": {"formation_energy_eV_per_atom": -1.508, "energy_above_hull_meV_per_atom": 38, "cohesive_energy_eV_per_atom": 3.07, "band_gap_eV": 2.09, "gap_is_direct": true, "least_direct_gap_eV": 2.09, "density_g_per_cm3": 3.7, "volume_Å3_per_atom": 34.02, "magnetic_order": "none", "dimensions_of_bonding": 3, "is_polar": true, "nearest_neighbours_Å": {"Ge–Br": 2.5, "K–Br": 3.16, "Rb–Br": 3.38}, "neighbours": {"Rb1": "9 Br at 3.38 to 3.79 Å", "Rb2": "8 Br at 3.50 to 3.71 Å", "K": "6 Br at 3.16 to 3.35 Å [KBr₆ octahedron, angles 72 to 107°]", "Ge": "5 Br at 2.50 to 2.96 Å [distorted GeBr₅ square pyramid]", "Br1": "2 Ge at 2.70 Å (164° apart), 1 K at 3.34 Å and 3 Rb (1 at 3.71, 1 at 3.73 and 1 at 3.79 Å)", "Br2": "2 K at 3.33 Å and 3 Rb (1 at 3.38 and 2 at 3.50 Å)", "Br3": "1 Ge at 2.74 Å, 2 K at 3.35 Å and 3 Rb (2 at 3.58 and 1 at 3.62 Å)", "Br4": "1 Ge at 2.96 Å, 1 K at 3.16 Å and 4 Rb (2 at 3.50 and 2 at 3.53 Å)", "Br5": "1 Ge at 2.50 Å and 4 Rb (2 at 3.58 and 2 at 3.64 Å)"}, "lowest_mixture_of_other_formulas": [{"formula": "Rb3Ge2Br7", "space_group": "P2_1/c", "share_of_atoms": 0.533, "formation_energy_eV_per_atom": -1.329, "structure_is_from": "the Materials Project"}, {"formula": "Rb4GeBr6", "space_group": "R-3c", "share_of_atoms": 0.244, "formation_energy_eV_per_atom": -1.627, "structure_is_by_analogy": true}, {"formula": "KBr", "space_group": "Fm-3m", "share_of_atoms": 0.222, "formation_energy_eV_per_atom": -1.979, "structure_is_from": "the Materials Project"}], "energy_above_that_mixture_meV_per_atom": 38}, "structure": {"cell": {"a": 5.337, "b": 18.644, "c": 12.308}, "sites": [["Rb", "4a", 0, 0.1081, 0], ["Rb", "4a", 0, 0.1379, 0.3689], ["K", "4a", 0, 0.2105, 0.6775], ["Ge", "4a", 0, 0.4663, 0.2449], ["Br", "4a", 0, 0.0332, 0.7141], ["Br", "4a", 0, 0.2889, 0.0163], ["Br", "4a", 0, 0.3305, 0.3297], ["Br", "4a", 0, 0.3802, 0.683], ["Br", "4a", 0, 0.4871, 0.9355]], "relaxed_in": "r²SCAN+rVV10", "before_relaxation": {"source": "a calculated one from the Alexandria database", "space_group": "Cmc2_1", "cell": {"a": 5.062, "b": 19.604, "c": 13.991}, "sites": [["Rb", "4a", 0, 0.1093, 0], ["Rb", "4a", 0, 0.145, 0.3667], ["K", "4a", 0, 0.209, 0.6597], ["Ge", "4a", 0, 0.4731, 0.2409], ["Br", "4a", 0, 0.0385, 0.6597], ["Br", "4a", 0, 0.2827, 0.0067], ["Br", "4a", 0, 0.3413, 0.3063], ["Br", "4a", 0, 0.3773, 0.6851], ["Br", "4a", 0, 0.4862, 0.9177]]}}, "notes_on_the_results": {"notes": ["DFT reaches this structure both by itself and after a learned potential has taken the relaxation's first steps. No distortion of lower symmetry was looked for, except any that an order of spins or orbitals brings, so the crystal may be unstable against one.", "The crystal's relaxation moved far from the starting structure.", "Through its 5 Br, Ge shares corners with 2 Ge (Ge–Br–Ge 164°). That count leaves out Rb and K.", "No moments survive from a start with parallel spins.", "The band gap is direct, at the zone-boundary point k = (0.5, 0.5, 0). The conduction bands are as low at a point near k = (0.5, 0, 0), to within 0.01 eV. Here k is in the reciprocal axes of the conventional cell."], "on_the_method": {"known_error": "On compounds with a large volume per atom in our tests, it missed measured formation enthalpies by 0.06 eV per atom and volumes by 1.7% on average. Its competing phases and elements may have used any of our builds. Put on one zero, their energies agreed within 0.13 meV per atom in nine of ten, but about one magnetic run in fifty ended in another state."}}, "run_times": {"relaxation_and_ground_state": ["The learned potential PET-MAD, first guess at the structure, which DFT may not use (18 atoms): 12 s on 4 vCPUs (Intel Xeon).", "r²SCAN+rVV10 single point (18 atoms, 20 k-points, spin-polarised): 46 s on 4 vCPUs (Intel Xeon).", "r²SCAN+rVV10 single point, 2 runs (18 atoms): 12 s (20 k-points, spin-polarised) and 18 s (81 k-points) on 16 vCPUs (Intel Xeon).", "r²SCAN+rVV10 relaxation, 3 runs (18 atoms): from 8 s (12 k-points, 2 steps) to 34 s (20 k-points, 10 steps) on 16 vCPUs (Intel Xeon), summing to 55 s.", "r²SCAN+rVV10 single point with band energies, 2 runs (18 atoms, 20 k-points): 9 s (bands at 29 k-points) and 12 s (bands at 13 k-points) on 16 vCPUs.", "Together these used 32 vCPU-minutes."]}}